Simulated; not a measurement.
{"formula": "LiGaSi", "space_group": "F-43m", "property": "band gap under pressure", "method": {"name": "r²SCAN, from cells of slightly less and more volume with the shape and atoms relaxed, at 0 K", "program": "dft", "known_error": "In our tests of r²SCAN on nine mostly stiff crystals without moments, the gap's dE/d ln V was on average 1.0 eV from the measured one and its dE/dP 7 meV per GPa, though a soft crystal's error per GPa can be many times that."}, "notes": ["The remaining notes are on the crystal's structure and ground state.", "A real form can lie above another if it is made at high pressure or temperature. DFT can also misrank two forms, as r²SCAN puts rutile above anatase, and hcp Co above bcc."], "caution": "Some of these results are doubtful; see the notes after them.", "values": {"gap_slope_with_pressure_meV_per_GPa": -21.0, "gap_slope_with_log_volume_eV": 1.39, "least_direct_gap_slope_with_log_volume_eV": null, "hydrostatic_bulk_modulus_GPa": 66.3}, "structure": {"cell": {"a": 5.828}, "sites": [["Li", "4a", 0, 0, 0], ["Ga", "4c", 0.25, 0.25, 0.25], ["Si", "4b", 0.5, 0.5, 0.5]], "relaxed_in": "r²SCAN", "starting_structure": "a calculated one from the Materials Project"}, "ground_state": {"method": "r²SCAN", "program": "dft", "energy_above_hull_meV_per_atom": 44, "band_gap_eV": 0.32, "magnetic_order": "none"}, "notes_on_the_results": {"notes": ["With 1% less and more volume (steps of 0.01 in ln V), and the shape and atoms relaxed, the pressure changes by +0.68 and −0.65 GPa, which is a bulk modulus of 66.3 GPa.", "The r²SCAN gap changes by −14 meV when squeezed and by +14 meV when stretched, so dE/d ln V is 1.39 eV and dE/dP is −21.0 meV per GPa.", "The least direct gap changes by +24 meV when squeezed and by −34 meV when stretched. Those make no single slope. The squeezed side alone gives a dE/d ln V of −2.38 eV and the stretched side −3.38, and neither counts as a result.", "The remaining notes are on the crystal's structure and ground state.", "Another structure of this formula, one built by analogy with a form of LiGaGe, in space group P6_3mc, lies 37 meV per atom below the crystal.", "In r²SCAN, a gap as narrow as this crystal's is often half the real one, or less."]}, "run_times": {"this_property": ["r²SCAN relaxation in a fixed cell, 3 runs (3 atoms, 9×9×9 k-mesh, 1 step): 5 s each on 4 vCPUs (AMD EPYC), summing to 15 s.", "r²SCAN single point with band energies, 3 runs (3 atoms, 432 k-points, bands at 34 k-points): 4 to 5 s each on 4 vCPUs (AMD EPYC), summing to 14 s.", "Together these used 1.9 vCPU-minutes."]}}